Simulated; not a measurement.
{"material": "amorphous Si₀.₈Hf₀.₂O₁.₄₅N₀.₃₆ on GaN", "family": "amorphous insulators on GaN and silicon carbide", "design": {"channel": "GaN", "host": "Si", "guest": "Hf", "share": 0.2, "nitrogen": 0.2}, "what": "one periodic stack of amorphous Si₀.₈Hf₀.₂O₁.₄₅N₀.₃₆ and GaN(0001), with two interfaces", "formula": "Ga120Hf9H18N138O72Si36", "method": "Quenched from the melt with the learned potential PET-MAD, and partly relaxed in r²SCAN with the channel's inner planes held. The barriers use this stack's line-up, HSE06 edges for the channel, and dielectric-dependent PBE0 edges for the vibrating glass. The channel is two mirrored halves, whose backs are capped with hydrogen and face each other across a gap.", "check_against_measurements": {"summary": "Barriers for holes were compared with 18 photoemission values from three groups, mostly of simple oxides on GaN. A change of insulator within one group's values was 0.63 eV off, against 1.03 eV for predicting no change, but among the metal oxides alone it was hardly better than predicting no change. Barriers for electrons failed the same check (1.6 eV off, no better than no change), and oxynitrides, the interface's own dipole and the other properties are unchecked.", "properties": {"barrier for holes": {"bar": "missed, with an error in a change of 0.63 eV, where 0.5 was allowed and predicting no change gives 1.03", "least_change_taken_as_resolved": "0.65 eV"}}, "failed": {"barrier for electrons": "an error in a change of 1.63 eV, against a bar of 0.50 and 1.60 for predicting no change"}}, "known_limit": "Against 12 measured cases on GaN and SiC, ten of this method's conduction edges were within about 0.8 eV, as often high as low. MgO's was about 3 eV too low, and that of an oxide of Al and Ti 1.5 eV too high. So a change in the barrier for electrons between insulators was no better than predicting none.", "caveats": ["By our own rule, a cell is partly crystallised if its cations' strongest Bragg peak is over half a perfect crystal's. Glassy ones have 0.15 to 0.4 of it, and some lie between.", "The hybrid's gaps of these glasses can miss those of real films by about 2 eV either way. Silica's is 9.9 eV against a measured 8.9 (Afanas'ev and Stesmans, 2000), and MgO's barriers on GaN are 2.3 eV for holes and 0.1 for electrons, against a measured 1.2 and 2.8 (Supardan and colleagues, 2019)."], "against_photoemission": "This very pair wasn't compared. In the check's SiO₂ on GaN, the barrier for holes is within 0.1 eV of the median of 2 series of measurements (whose values span 1.2 eV). Nitrogen moves the valence edge, and this design may miss by another amount.", "quench_ps": 13.8, "partly_crystallised": false, "strongest_bragg_peak_of_the_cations": 0.184, "barriers_ev": {"electrons": 3.494, "holes": 0.205}, "r2scan_gap_at_one_k_point_ev": 0.799, "largest_force_left_ev_angstrom": 0.033, "structure_from_learned_potential": {"lattice_angstrom": [[9.567, 5.524, 0.0], [-9.567, 5.524, 0.0], [0.0, 0.0, 47.18]], "sites_fractional": [["Ga", 0.0092, 0.497, 0.5931], ["Ga", 0.1806, 0.8445, 0.5962], ["Ga", 0.0019, 0.0038, 0.5873], ["Ga", 0.1738, 0.3495, 0.5971], ["Ga", 0.331, 0.6685, 0.5968], ["Ga", 0.3397, 0.189, 0.5976], ["Ga", 0.4861, 0.5018, 0.5988], ["Ga", 0.6677, 0.8326, 0.5913], ["Ga", 0.5039, 0.003, 0.5949], ["Ga", 0.6767, 0.3442, 0.5955], ["Ga", 0.8333, 0.667, 0.5923], ["Ga", 0.8365, 0.1704, 0.5911], ["N", 0.1713, 0.6767, 0.5816], ["N", 0.3408, 0.013, 0.5823], ["N", 0.1661, 0.1707, 0.5816], ["N", 0.3357, 0.5129, 0.5801], ["N", 0.5009, 0.8343, 0.5815], ["N", 0.5105, 0.3461, 0.5827], ["N", 0.6652, 0.6653, 0.5816], ["N", 0.8324, 0.9972, 0.5792], ["N", 0.6663, 0.1715, 0.5817], ["N", 0.8429, 0.5061, 0.5803], ["N", 0.0057, 0.8363, 0.5835], ["N", 0.9984, 0.3268, 0.5775], ["Ga", 0.168, 0.668, 0.5401], ["Ga", 0.3347, 0.0026, 0.5405], ["Ga", 0.1695, 0.1704, 0.5395], ["Ga", 0.3338, 0.5017, 0.5398], ["Ga", 0.4982, 0.8324, 0.5396], ["Ga", 0.5017, 0.3355, 0.5409], ["Ga", 0.6645, 0.6646, 0.5396], ["Ga", 0.8322, 1.0, 0.5377], ["Ga", 0.6657, 0.1677, 0.5398], ["Ga", 0.8345, 0.4994, 0.5392], ["Ga", 0.0016, 0.8322, 0.5391], ["Ga", 0.0008, 0.333, 0.5381], ["N", 0.0, 0.5, 0.5261], ["N", 0.1667, 0.8333, 0.5261], ["N", 0.0, 0.0, 0.5261], ["N", 0.1667, 0.3333, 0.5261], ["N", 0.3333, 0.6667, 0.5261], ["N", 0.3333, 0.1667, 0.5261], ["N", 0.5, 0.5, 0.5261], ["N", 0.6667, 0.8333, 0.5261], ["N", 0.5, 0.0, 0.5261], ["N", 0.6667, 0.3333, 0.5261], ["N", 0.8333, 0.6667, 0.5261], ["N", 0.8333, 0.1667, 0.5261], ["Ga", 0.0, 0.5, 0.4846], ["Ga", 0.1667, 0.8333, 0.4846], ["Ga", 0.0, 0.0, 0.4846], ["Ga", 0.1667, 0.3333, 0.4846], ["Ga", 0.3333, 0.6667, 0.4846], ["Ga", 0.3333, 0.1667, 0.4846], ["Ga", 0.5, 0.5, 0.4846], ["Ga", 0.6667, 0.8333, 0.4846], ["Ga", 0.5, 0.0, 0.4846], ["Ga", 0.6667, 0.3333, 0.4846], ["Ga", 0.8333, 0.6667, 0.4846], ["Ga", 0.8333, 0.1667, 0.4846], ["N", 0.1667, 0.6667, 0.471], ["N", 0.3333, 1.0, 0.471], ["N", 0.1667, 0.1667, 0.471], ["N", 0.3333, 0.5, 0.471], ["N", 0.5, 0.8333, 0.471], ["N", 0.5, 0.3333, 0.471], ["N", 0.6667, 0.6667, 0.471], ["N", 0.8333, 1.0, 0.471], ["N", 0.6667, 0.1667, 0.471], ["N", 0.8333, 0.5, 0.471], ["N", 0.0, 0.8333, 0.471], ["N", 1.0, 0.3333, 0.471], ["Ga", 0.1667, 0.6667, 0.4295], ["Ga", 0.3333, 1.0, 0.4295], ["Ga", 0.1667, 0.1667, 0.4295], ["Ga", 0.3333, 0.5, 0.4295], ["Ga", 0.5, 0.8333, 0.4295], ["Ga", 0.5, 0.3333, 0.4295], ["Ga", 0.6667, 0.6667, 0.4295], ["Ga", 0.8333, 1.0, 0.4295], ["Ga", 0.6667, 0.1667, 0.4295], ["Ga", 0.8333, 0.5, 0.4295], ["Ga", 0.0, 0.8333, 0.4295], ["Ga", 1.0, 0.3333, 0.4295], ["N", 0.0, 0.5, 0.416], ["N", 0.1667, 0.8333, 0.416], ["N", 0.0, 0.0, 0.416], ["N", 0.1667, 0.3333, 0.416], ["N", 0.3333, 0.6667, 0.416], ["N", 0.3333, 0.1667, 0.416], ["N", 0.5, 0.5, 0.416], ["N", 0.6667, 0.8333, 0.416], ["N", 0.5, 0.0, 0.416], ["N", 0.6667, 0.3333, 0.416], ["N", 0.8333, 0.6667, 0.416], ["N", 0.8333, 0.1667, 0.416], ["Ga", 0.0, 0.5, 0.3745], ["Ga", 0.1667, 0.8333, 0.3745], ["Ga", 0.0, 0.0, 0.3745], ["Ga", 0.1667, 0.3333, 0.3745], ["Ga", 0.3333, 0.6667, 0.3745], ["Ga", 0.3333, 0.1667, 0.3745], ["Ga", 0.5, 0.5, 0.3745], ["Ga", 0.6667, 0.8333, 0.3745], ["Ga", 0.5, 0.0, 0.3745], ["Ga", 0.6667, 0.3333, 0.3745], ["Ga", 0.8333, 0.6667, 0.3745], ["Ga", 0.8333, 0.1667, 0.3745], ["N", 0.1667, 0.6667, 0.3609], ["N", 0.3333, 1.0, 0.3609], ["N", 0.1667, 0.1667, 0.3609], ["N", 0.3333, 0.5, 0.3609], ["N", 0.5, 0.8333, 0.3609], ["N", 0.5, 0.3333, 0.3609], ["N", 0.6667, 0.6667, 0.3609], ["N", 0.8333, 1.0, 0.3609], ["N", 0.6667, 0.1667, 0.3609], ["N", 0.8333, 0.5, 0.3609], ["N", 0.0, 0.8333, 0.3609], ["N", 1.0, 0.3333, 0.3609], ["H", 0.3333, 1.0, 0.3393], ["H", 0.1667, 0.1667, 0.3393], ["H", 0.3333, 0.5, 0.3393], ["H", 0.5, 0.8333, 0.3393], ["H", 0.6667, 0.6667, 0.3393], ["H", 0.6667, 0.1667, 0.3393], ["H", 0.8333, 0.5, 0.3393], ["H", 0.0, 0.8333, 0.3393], ["H", 1.0, 0.3333, 0.3393], ["Ga", 0.0022, 0.5066, 0.9997], ["Ga", 0.164, 0.8366, 0.0022], ["Ga", 0.9964, 0.004, 0.0002], ["Ga", 0.1646, 0.3322, 0.0047], ["Ga", 0.3252, 0.6703, 0.9948], ["Ga", 0.33, 0.1638, 0.9991], ["Ga", 0.4954, 0.492, 0.9982], ["Ga", 0.667, 0.837, 0.0016], ["Ga", 0.4968, 0.0047, 0.0007], ["Ga", 0.6663, 0.3318, 0.0027], ["Ga", 0.8309, 0.6628, 0.9998], ["Ga", 0.8271, 0.1654, 0.9999], ["N", 0.1673, 0.6689, 0.0146], ["N", 0.3303, 0.0021, 0.0146], ["N", 0.1645, 0.1667, 0.0145], ["N", 0.3325, 0.5034, 0.011], ["N", 0.4954, 0.8326, 0.0112], ["N", 0.4982, 0.331, 0.0133], ["N", 0.6618, 0.6638, 0.0119], ["N", 0.8298, 0.0016, 0.0152], ["N", 0.666, 0.1677, 0.0156], ["N", 0.8321, 0.5001, 0.0146], ["N", 0.9921, 0.8339, 0.013], ["N", 0.9975, 0.3344, 0.0123], ["Ga", 0.1675, 0.6668, 0.0551], ["Ga", 0.3333, 0.0007, 0.0554], ["Ga", 0.1666, 0.1655, 0.0557], ["Ga", 0.3348, 0.5026, 0.0544], ["Ga", 0.4984, 0.8329, 0.0541], ["Ga", 0.4995, 0.3328, 0.0549], ["Ga", 0.6663, 0.666, 0.0544], ["Ga", 0.8332, 0.0005, 0.0556], ["Ga", 0.6668, 0.1665, 0.0559], ["Ga", 0.8337, 0.5003, 0.0555], ["Ga", 0.9987, 0.8333, 0.0549], ["Ga", 0.9983, 0.3334, 0.0551], ["N", 0.0, 0.5, 0.0686], ["N", 0.1667, 0.8333, 0.0686], ["N", 0.0, 0.0, 0.0686], ["N", 0.1667, 0.3333, 0.0686], ["N", 0.3333, 0.6667, 0.0686], ["N", 0.3333, 0.1667, 0.0686], ["N", 0.5, 0.5, 0.0686], ["N", 0.6667, 0.8333, 0.0686], ["N", 0.5, 0.0, 0.0686], ["N", 0.6667, 0.3333, 0.0686], ["N", 0.8333, 0.6667, 0.0686], ["N", 0.8333, 0.1667, 0.0686], ["Ga", 0.0, 0.5, 0.1101], ["Ga", 0.1667, 0.8333, 0.1101], ["Ga", 0.0, 0.0, 0.1101], ["Ga", 0.1667, 0.3333, 0.1101], ["Ga", 0.3333, 0.6667, 0.1101], ["Ga", 0.3333, 0.1667, 0.1101], ["Ga", 0.5, 0.5, 0.1101], ["Ga", 0.6667, 0.8333, 0.1101], ["Ga", 0.5, 0.0, 0.1101], ["Ga", 0.6667, 0.3333, 0.1101], ["Ga", 0.8333, 0.6667, 0.1101], ["Ga", 0.8333, 0.1667, 0.1101], ["N", 0.1667, 0.6667, 0.1237], ["N", 0.3333, 1.0, 0.1237], ["N", 0.1667, 0.1667, 0.1237], ["N", 0.3333, 0.5, 0.1237], ["N", 0.5, 0.8333, 0.1237], ["N", 0.5, 0.3333, 0.1237], ["N", 0.6667, 0.6667, 0.1237], ["N", 0.8333, 1.0, 0.1237], ["N", 0.6667, 0.1667, 0.1237], ["N", 0.8333, 0.5, 0.1237], ["N", 0.0, 0.8333, 0.1237], ["N", 1.0, 0.3333, 0.1237], ["Ga", 0.1667, 0.6667, 0.1651], ["Ga", 0.3333, 1.0, 0.1651], ["Ga", 0.1667, 0.1667, 0.1651], ["Ga", 0.3333, 0.5, 0.1651], ["Ga", 0.5, 0.8333, 0.1651], ["Ga", 0.5, 0.3333, 0.1651], ["Ga", 0.6667, 0.6667, 0.1651], ["Ga", 0.8333, 1.0, 0.1651], ["Ga", 0.6667, 0.1667, 0.1651], ["Ga", 0.8333, 0.5, 0.1651], ["Ga", 0.0, 0.8333, 0.1651], ["Ga", 1.0, 0.3333, 0.1651], ["N", 0.0, 0.5, 0.1787], ["N", 0.1667, 0.8333, 0.1787], ["N", 0.0, 0.0, 0.1787], ["N", 0.1667, 0.3333, 0.1787], ["N", 0.3333, 0.6667, 0.1787], ["N", 0.3333, 0.1667, 0.1787], ["N", 0.5, 0.5, 0.1787], ["N", 0.6667, 0.8333, 0.1787], ["N", 0.5, 0.0, 0.1787], ["N", 0.6667, 0.3333, 0.1787], ["N", 0.8333, 0.6667, 0.1787], ["N", 0.8333, 0.1667, 0.1787], ["Ga", 0.0, 0.5, 0.2202], ["Ga", 0.1667, 0.8333, 0.2202], ["Ga", 0.0, 0.0, 0.2202], ["Ga", 0.1667, 0.3333, 0.2202], ["Ga", 0.3333, 0.6667, 0.2202], ["Ga", 0.3333, 0.1667, 0.2202], ["Ga", 0.5, 0.5, 0.2202], ["Ga", 0.6667, 0.8333, 0.2202], ["Ga", 0.5, 0.0, 0.2202], ["Ga", 0.6667, 0.3333, 0.2202], ["Ga", 0.8333, 0.6667, 0.2202], ["Ga", 0.8333, 0.1667, 0.2202], ["N", 0.1667, 0.6667, 0.2338], ["N", 0.3333, 1.0, 0.2338], ["N", 0.1667, 0.1667, 0.2338], ["N", 0.3333, 0.5, 0.2338], ["N", 0.5, 0.8333, 0.2338], ["N", 0.5, 0.3333, 0.2338], ["N", 0.6667, 0.6667, 0.2338], ["N", 0.8333, 1.0, 0.2338], ["N", 0.6667, 0.1667, 0.2338], ["N", 0.8333, 0.5, 0.2338], ["N", 0.0, 0.8333, 0.2338], ["N", 1.0, 0.3333, 0.2338], ["H", 0.3333, 1.0, 0.2554], ["H", 0.1667, 0.1667, 0.2554], ["H", 0.3333, 0.5, 0.2554], ["H", 0.5, 0.8333, 0.2554], ["H", 0.6667, 0.6667, 0.2554], ["H", 0.6667, 0.1667, 0.2554], ["H", 0.8333, 0.5, 0.2554], ["H", 0.0, 0.8333, 0.2554], ["H", 1.0, 0.3333, 0.2554], ["Si", 0.9626, 0.3555, 0.7309], ["Si", 0.1386, 0.9243, 0.7356], ["Hf", 0.5138, 0.1585, 0.8828], ["O", 0.3967, 0.5733, 0.7965], ["N", 0.6916, 0.5291, 0.7333], ["O", 0.5366, 0.956, 0.6335], ["O", 0.691, 0.0403, 0.6761], ["O", 0.7361, 0.4941, 0.8219], ["O", 0.9244, 0.4311, 0.8071], ["O", 0.3052, 0.1846, 0.9623], ["N", 0.7848, 0.1317, 0.9604], ["O", 0.0627, 0.1895, 0.6785], ["N", 0.5383, 0.8579, 0.8193], ["Hf", 0.3399, 0.3056, 0.931], ["Si", 0.715, 0.0816, 0.7092], ["Hf", 0.9609, 0.1413, 0.8881], ["Si", 0.6694, 0.6834, 0.8714], ["O", 0.7927, 0.9947, 0.8513], ["O", 0.0467, 0.4178, 0.6713], ["O", 0.7303, 0.1597, 0.8016], ["Si", 0.6353, 0.4185, 0.8476], ["N", 0.3032, 0.4518, 0.6761], ["Si", 0.5845, 0.3469, 0.753], ["O", 0.235, 0.7895, 0.8628], ["Si", 0.8377, 0.4922, 0.9486], ["O", 0.7146, 0.8502, 0.9613], ["O", 0.5122, 0.1736, 0.7745], ["O", 0.3221, 0.3458, 0.6208], ["Si", 0.4032, 0.7215, 0.8028], ["O", 0.4589, 0.605, 0.7431], ["O", 0.8218, 0.245, 0.7133], ["O", 0.2538, 0.4283, 0.9369], ["O", 0.5867, 0.5211, 0.8612], ["N", 0.0714, 0.7791, 0.7186], ["Si", 0.4012, 0.6071, 0.6605], ["Si", 0.6934, 0.7063, 0.6509], ["Si", 0.4819, 0.5344, 0.7723], ["O", 0.1033, 0.4437, 0.6211], ["O", 0.1219, 0.727, 0.9153], ["O", 0.3758, 0.1645, 0.6365], ["O", 0.7134, 0.3345, 0.962], ["Si", 0.2807, 0.0261, 0.6559], ["N", 0.2837, 0.677, 0.9555], ["O", 0.8041, 0.7601, 0.8506], ["O", 0.7855, 0.9873, 0.7186], ["O", 0.8211, 0.132, 0.6286], ["Si", 0.8912, 0.2764, 0.796], ["O", 0.5684, 0.0152, 0.8663], ["N", 0.5262, 0.5919, 0.6405], ["O", 0.3024, 0.2126, 0.6898], ["O", 0.0027, 0.551, 0.8728], ["Hf", 0.539, 0.0145, 0.791], ["Si", 0.7696, 0.6579, 0.7585], ["O", 0.2495, 0.8885, 0.6356], ["N", 0.9979, 0.5442, 0.9608], ["O", 0.1951, 0.1681, 0.8003], ["O", 0.6467, 0.6413, 0.7799], ["O", 0.2986, 0.0531, 0.8772], ["O", 0.9987, 0.5817, 0.6339], ["O", 0.1013, 0.3506, 0.7207], ["O", 0.8359, 0.8135, 0.7444], ["N", 0.9402, 0.9334, 0.8076], ["Si", 0.154, 0.6683, 0.8863], ["O", 0.9326, 0.3054, 0.7629], ["O", 0.9678, 0.0831, 0.7628], ["N", 0.8955, 0.6627, 0.7812], ["O", 0.9876, 0.2153, 0.8095], ["O", 0.497, 0.2689, 0.8402], ["O", 0.7276, 0.392, 0.6334], ["Si", 0.8428, 0.5349, 0.6481], ["Si", 0.175, 0.084, 0.881], ["Si", 0.0256, 0.6363, 0.7025], ["O", 0.8285, 0.4626, 0.9152], ["O", 0.2444, 0.599, 0.8981], ["Si", 0.7173, 0.5559, 0.6983], ["O", 0.6294, 0.1607, 0.9156], ["Si", 0.6108, 0.9087, 0.8519], ["O", 0.7926, 0.6084, 0.9594], ["O", 0.1064, 0.9216, 0.7695], ["N", 0.8669, 0.565, 0.6831], ["N", 0.0293, 0.0243, 0.8626], ["Hf", 0.3678, 0.8397, 0.6664], ["O", 0.5819, 0.7651, 0.8689], ["O", 0.8368, 0.0068, 0.9157], ["N", 0.5496, 0.0052, 0.7233], ["O", 0.0893, 0.8049, 0.821], ["O", 0.5103, 0.0683, 0.9646], ["O", 0.4805, 0.6619, 0.9238], ["O", 0.7322, 0.3931, 0.7708], ["Si", 0.2448, 0.8306, 0.8288], ["O", 0.8044, 0.6618, 0.6342], ["O", 0.0884, 0.0271, 0.7195], ["Si", 0.698, 0.004, 0.6443], ["Si", 0.0064, 0.8262, 0.795], ["O", 0.5068, 0.4803, 0.9588], ["Si", 0.0307, 0.1057, 0.7952], ["Hf", 0.5271, 0.8056, 0.7376], ["O", 0.1246, 0.9999, 0.6629], ["Si", 0.8912, 0.9225, 0.842], ["N", 0.3658, 0.9902, 0.8146], ["Hf", 0.3829, 0.1865, 0.8024], ["Si", 0.3132, 0.5899, 0.9287], ["O", 0.9979, 0.5119, 0.7247], ["Si", 0.6562, 0.1641, 0.9488], ["O", 0.3097, 0.014, 0.7365], ["Hf", 0.411, 0.3538, 0.6608], ["O", 0.4726, 0.2897, 0.9049], ["O", 0.7247, 0.6816, 0.903], ["N", 0.1617, 0.1934, 0.9032], ["N", 0.4617, 0.3707, 0.7721], ["O", 0.9796, 0.0471, 0.9635], ["Si", 0.1357, 0.1025, 0.6895], ["O", 0.6816, 0.9114, 0.7653], ["O", 0.5414, 0.2487, 0.7235], ["Si", 0.1338, 0.3553, 0.6871], ["N", 0.3069, 0.6596, 0.6385], ["O", 0.7224, 0.703, 0.6843], ["O", 0.5938, 0.4376, 0.6789], ["Si", 0.4457, 0.0807, 0.7165], ["Hf", 0.6419, 0.6629, 0.9399], ["Si", 0.8332, 0.0153, 0.9498], ["O", 0.4162, 0.8055, 0.7708], ["O", 0.4638, 0.7407, 0.6842], ["O", 0.7202, 0.8618, 0.6374], ["Si", 0.1231, 0.549, 0.649], ["O", 0.1561, 0.8352, 0.9642], ["N", 0.3811, 0.0176, 0.6823], ["Si", 0.8697, 0.4134, 0.8861], ["O", 0.1577, 0.6703, 0.6776], ["O", 0.9095, 0.2914, 0.8866], ["Si", 0.8308, 0.4979, 0.7954], ["Si", 0.8304, 0.9547, 0.7497], ["O", 0.7164, 0.3571, 0.8685], ["O", 0.256, 0.6993, 0.8145], ["Si", 0.1423, 0.6993, 0.9488]]}, "structure_after_r2scan": {"lattice_angstrom": [[9.567, 5.524, 0.0], [-9.567, 5.524, 0.0], [0.0, 0.0, 47.18]], "sites_fractional": [["Ga", 0.0104, 0.494, 0.5937], ["Ga", 0.1817, 0.8407, 0.5969], ["Ga", 0.0017, 0.0011, 0.5881], ["Ga", 0.1762, 0.3453, 0.5973], ["Ga", 0.3317, 0.6649, 0.5972], ["Ga", 0.3402, 0.1858, 0.598], ["Ga", 0.4868, 0.4976, 0.5994], ["Ga", 0.6681, 0.8293, 0.5922], ["Ga", 0.5048, 0.9995, 0.5961], ["Ga", 0.6775, 0.3409, 0.5955], ["Ga", 0.8343, 0.6643, 0.5927], ["Ga", 0.8372, 0.1673, 0.5917], ["N", 0.1719, 0.6733, 0.5818], ["N", 0.3415, 0.0092, 0.5826], ["N", 0.1662, 0.1672, 0.5815], ["N", 0.337, 0.5096, 0.5802], ["N", 0.5015, 0.8315, 0.5818], ["N", 0.5114, 0.3429, 0.5827], ["N", 0.6667, 0.6633, 0.5817], ["N", 0.8323, 0.9938, 0.5794], ["N", 0.6668, 0.168, 0.582], ["N", 0.8439, 0.504, 0.5804], ["N", 0.007, 0.8339, 0.5835], ["N", 0.9978, 0.3242, 0.5776], ["Ga", 0.1681, 0.6676, 0.5404], ["Ga", 0.3351, 0.0022, 0.541], ["Ga", 0.1691, 0.1698, 0.5397], ["Ga", 0.3341, 0.5016, 0.54], ["Ga", 0.4984, 0.8322, 0.54], ["Ga", 0.5018, 0.3354, 0.5411], ["Ga", 0.6647, 0.6644, 0.54], ["Ga", 0.8323, 0.9997, 0.5381], ["Ga", 0.6656, 0.1671, 0.5401], ["Ga", 0.8346, 0.4992, 0.5395], ["Ga", 0.0018, 0.832, 0.5395], ["Ga", 0.0006, 0.3327, 0.5383], ["N", 0.0, 0.5, 0.5261], ["N", 0.1667, 0.8333, 0.5261], ["N", 0.0, 0.0, 0.5261], ["N", 0.1667, 0.3333, 0.5261], ["N", 0.3333, 0.6667, 0.5261], ["N", 0.3333, 0.1667, 0.5261], ["N", 0.5, 0.5, 0.5261], ["N", 0.6667, 0.8333, 0.5261], ["N", 0.5, 0.0, 0.5261], ["N", 0.6667, 0.3333, 0.5261], ["N", 0.8333, 0.6667, 0.5261], ["N", 0.8333, 0.1667, 0.5261], ["Ga", 0.0, 0.5, 0.4846], ["Ga", 0.1667, 0.8333, 0.4846], ["Ga", 0.0, 0.0, 0.4846], ["Ga", 0.1667, 0.3333, 0.4846], ["Ga", 0.3333, 0.6667, 0.4846], ["Ga", 0.3333, 0.1667, 0.4846], ["Ga", 0.5, 0.5, 0.4846], ["Ga", 0.6667, 0.8333, 0.4846], ["Ga", 0.5, 0.0, 0.4846], ["Ga", 0.6667, 0.3333, 0.4846], ["Ga", 0.8333, 0.6667, 0.4846], ["Ga", 0.8333, 0.1667, 0.4846], ["N", 0.1667, 0.6667, 0.471], ["N", 0.3333, 1.0, 0.471], ["N", 0.1667, 0.1667, 0.471], ["N", 0.3333, 0.5, 0.471], ["N", 0.5, 0.8333, 0.471], ["N", 0.5, 0.3333, 0.471], ["N", 0.6667, 0.6667, 0.471], ["N", 0.8333, 1.0, 0.471], ["N", 0.6667, 0.1667, 0.471], ["N", 0.8333, 0.5, 0.471], ["N", 0.0, 0.8333, 0.471], ["N", 1.0, 0.3333, 0.471], ["Ga", 0.1667, 0.6667, 0.4295], ["Ga", 0.3333, 1.0, 0.4295], ["Ga", 0.1667, 0.1667, 0.4295], ["Ga", 0.3333, 0.5, 0.4295], ["Ga", 0.5, 0.8333, 0.4295], ["Ga", 0.5, 0.3333, 0.4295], ["Ga", 0.6667, 0.6667, 0.4295], ["Ga", 0.8333, 1.0, 0.4295], ["Ga", 0.6667, 0.1667, 0.4295], ["Ga", 0.8333, 0.5, 0.4295], ["Ga", 0.0, 0.8333, 0.4295], ["Ga", 1.0, 0.3333, 0.4295], ["N", 0.0, 0.5, 0.416], ["N", 0.1667, 0.8333, 0.416], ["N", 0.0, 0.0, 0.416], ["N", 0.1667, 0.3333, 0.416], ["N", 0.3333, 0.6667, 0.416], ["N", 0.3333, 0.1667, 0.416], ["N", 0.5, 0.5, 0.416], ["N", 0.6667, 0.8333, 0.416], ["N", 0.5, 0.0, 0.416], ["N", 0.6667, 0.3333, 0.416], ["N", 0.8333, 0.6667, 0.416], ["N", 0.8333, 0.1667, 0.416], ["Ga", 0.0, 0.5, 0.3745], ["Ga", 0.1667, 0.8333, 0.3745], ["Ga", 0.0, 0.0, 0.3745], ["Ga", 0.1667, 0.3333, 0.3745], ["Ga", 0.3333, 0.6667, 0.3745], ["Ga", 0.3333, 0.1667, 0.3745], ["Ga", 0.5, 0.5, 0.3745], ["Ga", 0.6667, 0.8333, 0.3745], ["Ga", 0.5, 0.0, 0.3745], ["Ga", 0.6667, 0.3333, 0.3745], ["Ga", 0.8333, 0.6667, 0.3745], ["Ga", 0.8333, 0.1667, 0.3745], ["N", 0.1667, 0.6667, 0.3609], ["N", 0.3333, 1.0, 0.3609], ["N", 0.1667, 0.1667, 0.3609], ["N", 0.3333, 0.5, 0.3609], ["N", 0.5, 0.8333, 0.3609], ["N", 0.5, 0.3333, 0.3609], ["N", 0.6667, 0.6667, 0.3609], ["N", 0.8333, 1.0, 0.3609], ["N", 0.6667, 0.1667, 0.3609], ["N", 0.8333, 0.5, 0.3609], ["N", 0.0, 0.8333, 0.3609], ["N", 1.0, 0.3333, 0.3609], ["H", 0.3333, 1.0, 0.3393], ["H", 0.1667, 0.1667, 0.3393], ["H", 0.3333, 0.5, 0.3393], ["H", 0.5, 0.8333, 0.3393], ["H", 0.6667, 0.6667, 0.3393], ["H", 0.6667, 0.1667, 0.3393], ["H", 0.8333, 0.5, 0.3393], ["H", 0.0, 0.8333, 0.3393], ["H", 1.0, 0.3333, 0.3393], ["Ga", 0.0021, 0.5051, 0.9995], ["Ga", 0.1636, 0.8347, 0.0017], ["Ga", 0.9969, 0.0028, 0.0001], ["Ga", 0.1658, 0.3318, 0.0027], ["Ga", 0.3244, 0.6686, 0.9951], ["Ga", 0.3299, 0.162, 0.999], ["Ga", 0.4958, 0.4904, 0.998], ["Ga", 0.6673, 0.835, 0.0013], ["Ga", 0.4969, 0.0033, 0.0008], ["Ga", 0.6664, 0.3297, 0.0023], ["Ga", 0.8308, 0.6606, 0.9994], ["Ga", 0.8265, 0.1627, 0.9998], ["N", 0.1667, 0.6675, 0.0147], ["N", 0.3297, 0.9999, 0.0146], ["N", 0.1646, 0.1665, 0.0142], ["N", 0.3331, 0.5023, 0.011], ["N", 0.4961, 0.8315, 0.0114], ["N", 0.4983, 0.3291, 0.0133], ["N", 0.6625, 0.6623, 0.012], ["N", 0.8298, 0.9997, 0.0152], ["N", 0.6664, 0.1665, 0.0157], ["N", 0.8319, 0.4984, 0.0145], ["N", 0.992, 0.8323, 0.0129], ["N", 0.9982, 0.3328, 0.0119], ["Ga", 0.1673, 0.6668, 0.055], ["Ga", 0.333, 0.0004, 0.0552], ["Ga", 0.1665, 0.1661, 0.0553], ["Ga", 0.3343, 0.502, 0.054], ["Ga", 0.4986, 0.8327, 0.0539], ["Ga", 0.4995, 0.3325, 0.0547], ["Ga", 0.6664, 0.6658, 0.0543], ["Ga", 0.8331, 0.0003, 0.0555], ["Ga", 0.6668, 0.1665, 0.0558], ["Ga", 0.8336, 0.5002, 0.0553], ["Ga", 0.9985, 0.8331, 0.0546], ["Ga", 0.9989, 0.3332, 0.0546], ["N", 0.0, 0.5, 0.0686], ["N", 0.1667, 0.8333, 0.0686], ["N", 0.0, 0.0, 0.0686], ["N", 0.1667, 0.3333, 0.0686], ["N", 0.3333, 0.6667, 0.0686], ["N", 0.3333, 0.1667, 0.0686], ["N", 0.5, 0.5, 0.0686], ["N", 0.6667, 0.8333, 0.0686], ["N", 0.5, 0.0, 0.0686], ["N", 0.6667, 0.3333, 0.0686], ["N", 0.8333, 0.6667, 0.0686], ["N", 0.8333, 0.1667, 0.0686], ["Ga", 0.0, 0.5, 0.1101], ["Ga", 0.1667, 0.8333, 0.1101], ["Ga", 0.0, 0.0, 0.1101], ["Ga", 0.1667, 0.3333, 0.1101], ["Ga", 0.3333, 0.6667, 0.1101], ["Ga", 0.3333, 0.1667, 0.1101], ["Ga", 0.5, 0.5, 0.1101], ["Ga", 0.6667, 0.8333, 0.1101], ["Ga", 0.5, 0.0, 0.1101], ["Ga", 0.6667, 0.3333, 0.1101], ["Ga", 0.8333, 0.6667, 0.1101], ["Ga", 0.8333, 0.1667, 0.1101], ["N", 0.1667, 0.6667, 0.1237], ["N", 0.3333, 1.0, 0.1237], ["N", 0.1667, 0.1667, 0.1237], ["N", 0.3333, 0.5, 0.1237], ["N", 0.5, 0.8333, 0.1237], ["N", 0.5, 0.3333, 0.1237], ["N", 0.6667, 0.6667, 0.1237], ["N", 0.8333, 1.0, 0.1237], ["N", 0.6667, 0.1667, 0.1237], ["N", 0.8333, 0.5, 0.1237], ["N", 0.0, 0.8333, 0.1237], ["N", 1.0, 0.3333, 0.1237], ["Ga", 0.1667, 0.6667, 0.1651], ["Ga", 0.3333, 1.0, 0.1651], ["Ga", 0.1667, 0.1667, 0.1651], ["Ga", 0.3333, 0.5, 0.1651], ["Ga", 0.5, 0.8333, 0.1651], ["Ga", 0.5, 0.3333, 0.1651], ["Ga", 0.6667, 0.6667, 0.1651], ["Ga", 0.8333, 1.0, 0.1651], ["Ga", 0.6667, 0.1667, 0.1651], ["Ga", 0.8333, 0.5, 0.1651], ["Ga", 0.0, 0.8333, 0.1651], ["Ga", 1.0, 0.3333, 0.1651], ["N", 0.0, 0.5, 0.1787], ["N", 0.1667, 0.8333, 0.1787], ["N", 0.0, 0.0, 0.1787], ["N", 0.1667, 0.3333, 0.1787], ["N", 0.3333, 0.6667, 0.1787], ["N", 0.3333, 0.1667, 0.1787], ["N", 0.5, 0.5, 0.1787], ["N", 0.6667, 0.8333, 0.1787], ["N", 0.5, 0.0, 0.1787], ["N", 0.6667, 0.3333, 0.1787], ["N", 0.8333, 0.6667, 0.1787], ["N", 0.8333, 0.1667, 0.1787], ["Ga", 0.0, 0.5, 0.2202], ["Ga", 0.1667, 0.8333, 0.2202], ["Ga", 0.0, 0.0, 0.2202], ["Ga", 0.1667, 0.3333, 0.2202], ["Ga", 0.3333, 0.6667, 0.2202], ["Ga", 0.3333, 0.1667, 0.2202], ["Ga", 0.5, 0.5, 0.2202], ["Ga", 0.6667, 0.8333, 0.2202], ["Ga", 0.5, 0.0, 0.2202], ["Ga", 0.6667, 0.3333, 0.2202], ["Ga", 0.8333, 0.6667, 0.2202], ["Ga", 0.8333, 0.1667, 0.2202], ["N", 0.1667, 0.6667, 0.2338], ["N", 0.3333, 1.0, 0.2338], ["N", 0.1667, 0.1667, 0.2338], ["N", 0.3333, 0.5, 0.2338], ["N", 0.5, 0.8333, 0.2338], ["N", 0.5, 0.3333, 0.2338], ["N", 0.6667, 0.6667, 0.2338], ["N", 0.8333, 1.0, 0.2338], ["N", 0.6667, 0.1667, 0.2338], ["N", 0.8333, 0.5, 0.2338], ["N", 0.0, 0.8333, 0.2338], ["N", 1.0, 0.3333, 0.2338], ["H", 0.3333, 1.0, 0.2554], ["H", 0.1667, 0.1667, 0.2554], ["H", 0.3333, 0.5, 0.2554], ["H", 0.5, 0.8333, 0.2554], ["H", 0.6667, 0.6667, 0.2554], ["H", 0.6667, 0.1667, 0.2554], ["H", 0.8333, 0.5, 0.2554], ["H", 0.0, 0.8333, 0.2554], ["H", 1.0, 0.3333, 0.2554], ["Si", 0.9703, 0.3457, 0.7324], ["Si", 0.1444, 0.9139, 0.7357], ["Hf", 0.511, 0.1473, 0.8823], ["O", 0.4037, 0.5606, 0.7969], ["N", 0.699, 0.5191, 0.7337], ["O", 0.5403, 0.9513, 0.6344], ["O", 0.7036, 0.0348, 0.677], ["O", 0.7323, 0.4791, 0.8215], ["O", 0.9217, 0.4137, 0.8101], ["O", 0.3002, 0.1761, 0.9623], ["N", 0.7817, 0.1249, 0.9605], ["O", 0.0627, 0.1769, 0.6792], ["N", 0.5422, 0.845, 0.8197], ["Hf", 0.3345, 0.2951, 0.9307], ["Si", 0.7165, 0.0643, 0.7105], ["Hf", 0.9555, 0.1301, 0.8866], ["Si", 0.6677, 0.6712, 0.8712], ["O", 0.7947, 0.9833, 0.8517], ["O", 0.0441, 0.4027, 0.671], ["O", 0.7386, 0.1443, 0.7998], ["Si", 0.6318, 0.4067, 0.8473], ["N", 0.3025, 0.4409, 0.6756], ["Si", 0.5882, 0.3268, 0.7545], ["O", 0.2407, 0.7762, 0.8629], ["Si", 0.8372, 0.4876, 0.9482], ["O", 0.7123, 0.8444, 0.9612], ["O", 0.5191, 0.1611, 0.7748], ["O", 0.3236, 0.3385, 0.6209], ["Si", 0.408, 0.7076, 0.803], ["O", 0.4669, 0.591, 0.7434], ["O", 0.8262, 0.2234, 0.7177], ["O", 0.2502, 0.4187, 0.9407], ["O", 0.5825, 0.5091, 0.8607], ["N", 0.0883, 0.7708, 0.7184], ["Si", 0.4015, 0.5966, 0.6602], ["Si", 0.6948, 0.6984, 0.6514], ["Si", 0.4886, 0.5203, 0.7729], ["O", 0.1062, 0.4361, 0.6212], ["O", 0.1235, 0.7208, 0.9149], ["O", 0.3783, 0.1569, 0.6365], ["O", 0.7144, 0.3304, 0.9621], ["Si", 0.2849, 0.0183, 0.6561], ["N", 0.2825, 0.6727, 0.956], ["O", 0.8042, 0.7475, 0.8511], ["O", 0.7761, 0.9599, 0.7197], ["O", 0.824, 0.1256, 0.6289], ["Si", 0.8994, 0.2658, 0.797], ["O", 0.5706, 0.0056, 0.8666], ["N", 0.5285, 0.5837, 0.6404], ["O", 0.304, 0.203, 0.6899], ["O", 0.0011, 0.5427, 0.8728], ["Hf", 0.5446, 0.9993, 0.7906], ["Si", 0.776, 0.6435, 0.7593], ["O", 0.2526, 0.88, 0.6359], ["N", 0.9973, 0.5404, 0.9607], ["O", 0.1974, 0.1538, 0.8001], ["O", 0.653, 0.6263, 0.7807], ["O", 0.2957, 0.04, 0.8783], ["O", 0.9989, 0.571, 0.6338], ["O", 0.1078, 0.3433, 0.7207], ["O", 0.8443, 0.8011, 0.746], ["N", 0.9434, 0.9198, 0.8078], ["Si", 0.1534, 0.6572, 0.8862], ["O", 0.9599, 0.314, 0.7653], ["O", 0.9659, 0.0714, 0.7633], ["N", 0.9021, 0.6481, 0.7822], ["O", 0.9925, 0.2016, 0.811], ["O", 0.4938, 0.2556, 0.8408], ["O", 0.7266, 0.3876, 0.6333], ["Si", 0.8445, 0.5287, 0.6483], ["Si", 0.1737, 0.0742, 0.8813], ["Si", 0.0266, 0.6242, 0.7029], ["O", 0.8277, 0.4553, 0.9151], ["O", 0.235, 0.5805, 0.8996], ["Si", 0.7196, 0.5464, 0.6989], ["O", 0.6284, 0.1544, 0.9155], ["Si", 0.612, 0.898, 0.8521], ["O", 0.7922, 0.6037, 0.9594], ["O", 0.1107, 0.9083, 0.7696], ["N", 0.8695, 0.5584, 0.6831], ["N", 0.0283, 0.0103, 0.863], ["Hf", 0.3644, 0.8261, 0.6683], ["O", 0.5831, 0.7558, 0.8698], ["O", 0.8358, 0.0007, 0.9154], ["N", 0.5486, 0.9883, 0.7233], ["O", 0.0957, 0.7951, 0.8215], ["O", 0.5095, 0.0669, 0.965], ["O", 0.4744, 0.6486, 0.9244], ["O", 0.7403, 0.3798, 0.771], ["Si", 0.2508, 0.8181, 0.8287], ["O", 0.8073, 0.6569, 0.6344], ["O", 0.0894, 0.0132, 0.7196], ["Si", 0.7011, 0.9981, 0.645], ["Si", 0.0115, 0.8132, 0.7954], ["O", 0.5087, 0.4748, 0.9591], ["Si", 0.0327, 0.0921, 0.7954], ["Hf", 0.5307, 0.7891, 0.7379], ["O", 0.128, 0.9911, 0.6629], ["Si", 0.8925, 0.9093, 0.842], ["N", 0.3721, 0.9777, 0.8145], ["Hf", 0.3839, 0.1709, 0.8022], ["Si", 0.3075, 0.578, 0.93], ["O", 0.9947, 0.4966, 0.7243], ["Si", 0.6548, 0.1593, 0.9485], ["O", 0.315, 0.0103, 0.7369], ["Hf", 0.413, 0.3438, 0.6613], ["O", 0.4684, 0.2774, 0.9055], ["O", 0.7199, 0.6662, 0.903], ["N", 0.1592, 0.1861, 0.9027], ["N", 0.4678, 0.3561, 0.7729], ["O", 0.9767, 0.0413, 0.9635], ["Si", 0.1373, 0.091, 0.6899], ["O", 0.6817, 0.8928, 0.7668], ["O", 0.55, 0.2366, 0.7239], ["Si", 0.1338, 0.3436, 0.687], ["N", 0.3083, 0.6521, 0.6386], ["O", 0.7237, 0.694, 0.6846], ["O", 0.5943, 0.4288, 0.6796], ["Si", 0.4503, 0.0698, 0.7168], ["Hf", 0.64, 0.6563, 0.9395], ["Si", 0.8311, 0.0096, 0.9494], ["O", 0.4206, 0.7898, 0.771], ["O", 0.465, 0.7283, 0.6841], ["O", 0.7214, 0.854, 0.6377], ["Si", 0.1234, 0.5369, 0.6493], ["O", 0.1534, 0.8302, 0.9639], ["N", 0.3851, 0.0096, 0.6823], ["Si", 0.8674, 0.4048, 0.8858], ["O", 0.1573, 0.6546, 0.6777], ["O", 0.9053, 0.2816, 0.8867], ["Si", 0.8338, 0.483, 0.7963], ["Si", 0.8299, 0.9369, 0.751], ["O", 0.7136, 0.3484, 0.8688], ["O", 0.2607, 0.6856, 0.8147], ["Si", 0.1417, 0.6951, 0.9484]]}, "definitions": "The barrier for holes is the channel's valence edge less the insulator's, and that for electrons is the insulator's conduction edge less the channel's. By our own rule, the glass's valence edge passes over one filled level for every 20 anions, which in oxides usually puts it 0.2 to 0.7 eV under the highest, and with nitrogen can put it further. Its conduction edge passes over up to as many empty levels that are spread over fewer than ten atoms.", "run_times": ["r²SCAN and HSE06 on the channel's crystal (4 atoms): 11 s on 16 vCPUs (Intel Xeon).", "melt, quench and vibrations of the glass with PET-MAD, 6 runs (113 atoms): 1,126 to 2,571 s each on 4 vCPUs (AMD EPYC, Intel Xeon).", "r²SCAN relaxation of the glass in the DFT code, 6 runs (113 atoms): 165 to 603 s each on 16 vCPUs (AMD EPYC, Intel Xeon).", "levels of the glass in the DFT code, once with HSE06 and twice with dielectric-dependent PBE0, 6 runs (113 atoms): 257 to 1,004 s each on 16 vCPUs (AMD EPYC, Intel Xeon).", "melt and quench of the insulator on the channel with PET-MAD, 10 runs (303 atoms): 689 to 1,974 s each on 16 vCPUs (AMD EPYC, Intel Xeon).", "r²SCAN relaxation of the stack in the DFT code, 10 runs (393 atoms): 379 to 1,707 s each on 16 vCPUs (AMD EPYC, Intel Xeon)."]}